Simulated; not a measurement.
{"formula": "YFe", "space_group": "P6_3/mmc", "property": "one free layer's structure and bands, and the energy to peel it off the crystal", "method": {"name": "r²SCAN+rVV10", "program": "dft", "known_error": "Layers with moments or a Hubbard U are all but untested against measurement, and in our tests of r²SCAN+rVV10 on others its exfoliation energies lay within the wide scatter of measurements for three crystals and 35% under the one measurement for a fourth, and of gapless layers only graphene has been compared, whose work function it put 0.3 eV too low."}, "notes": ["The layer's values leave out spin–orbit coupling.", "The free layer keeps the order of spins that it has within the crystal, though the crystal as a whole is antiferromagnetic, and no other was tried.", "r²SCAN can give a metal moments that the real one lacks, so the layer's may be false, and so may the bands that it has with them.", "The layer was relaxed with about 14 Å of vacuum between its images, keeping its symmetry, and wasn't tested for distortions or unstable vibrations. Its cell is converged to about 0.3% by its stress, with any steps made between relaxations in fixed cells.", "The space group and the ground state are the bulk crystal's, as are the sizes of the errors in the later notes, though their warnings about the method hold for the layer too.", "The remaining notes are on the crystal's structure and ground state.", "r²SCAN puts the magnetic metals Cr, Fe and Co too low in energy beside many of their compounds, so one that has been made can seem unstable, most of all where that element is among its competing phases.", "r²SCAN+rVV10 can give a metal moments that are too large, or that the real one lacks, and can choose the wrong order."], "caution": "Some of these results are doubtful; see the notes after them.", "values": {"exfoliation_energy_meV_per_Å2": 92.6, "exfoliation_energy_meV_per_atom": 297, "layer_band_gap_eV": 0.0, "layer_states_at_fermi_level_per_eV_per_atom": 0.78, "layer_work_function_eV": 3.24, "layer_magnetic_order": "ferromagnetic", "layer_net_moment_μB_per_formula_unit": 1.84, "layer_thickness_between_outermost_nuclei_Å": 3.69, "layer_strain_when_freed_percent": 1.2, "layer_spacing_in_the_crystal_Å": 7.15, "shortest_contact_between_layers_Å": 3.95}, "structure": {"free_layer": {"layer_group_in_its_standard_setting": "p6/mmm", "cell": {"a": 3.896, "b": 3.896, "gamma": 120.0}, "columns": ["element", "x", "y", "height_Å", "moment_within_its_sphere_μB"], "atoms": [["Y", 0.0, 0.0, -1.847, 0.08], ["Y", 0.0, 0.0, 1.847, 0.08], ["Fe", 0.3333, 0.6667, 0.0, -1.78], ["Fe", 0.6667, 0.3333, 0.0, -1.78]], "relaxed_in": "r²SCAN+rVV10"}, "bulk_crystal": {"cell": {"a": 3.85, "c": 14.294}, "sites": [["Y", "4f", "1/3", "2/3", 0.6142], ["Fe", "2b", 0, 0, 0.25], ["Fe", "2c", "1/3", "2/3", 0.25]], "relaxed_in": "r²SCAN+rVV10", "starting_structure": "a calculated one from the Alexandria database"}}, "ground_state": {"method": "r²SCAN+rVV10", "program": "dft", "energy_above_hull_meV_per_atom": 161, "magnetic_order": "antiferromagnetic"}, "notes_on_the_results": {"notes": ["The shortest contact between the crystal's layers is Y–Y, which may be partly a chemical bond, unlike those in the van der Waals crystals of our tests.", "The remaining notes are on the crystal's structure and ground state.", "Another structure of this formula, one built by analogy in space group Pnma, lies 26 meV per atom below the crystal."]}, "run_times": {"this_property": ["r²SCAN+rVV10 single point, 2 runs (8 atoms, 1,125 k-points, spin-polarised): 33 s to 2.4 min each on 16 vCPUs.", "r²SCAN+rVV10 single point, 2 runs (4 atoms, spin-polarised, cell with vacuum): 19 s (225 k-points) and 37 s (196 k-points) on 4 vCPUs (Intel Xeon).", "r²SCAN+rVV10 relaxation in a fixed cell, 3 runs (4 atoms, 225 k-points, spin-polarised, cell with vacuum): from 8 s (5 steps) to 10 s (4 steps) on 16 vCPUs, summing to 27 s.", "r²SCAN+rVV10 single point with band energies (4 atoms, 196 k-points, bands at 114 k-points, spin-polarised, cell with vacuum): 11 s on 16 vCPUs (AMD EPYC).", "r²SCAN+rVV10 single point with band energies (4 atoms, 196 k-points, bands at 54 k-points, spin-polarised, cell with vacuum): 63 s on 4 vCPUs (Intel Xeon).", "Together these used 65 vCPU-minutes."]}}